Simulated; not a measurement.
{"formula": "C6H13N15O5", "space_group": "P-1", "property": "refractive index and optical absorption", "method": {"name": "r²SCAN+rVV10 by independent particles, moved to HSE06's gap, without excitons, local fields, phonons or spin–orbit coupling", "program": "dft", "known_error": "In our tests on three crystals of molecules or rare-gas atoms the refractive index was 6 to 9% too high, partly because their relaxed cells are denser than the measured ones."}, "notes": ["Local fields, which are strong in a molecule or a molecular ion, would lower the index most along its bonds, and can halve the birefringence, though they hardly changed a carbonate's.", "The onsets rest on HSE06's gap, which is too narrow in such crystals, and leave out excitons, which lower a real edge and so take back much of that error, or reverse it. In our two tests, that gap lay 0.3 and 0.4 eV above the measured edge of absorption.", "Coordinates of k are in the reciprocal axes of the conventional cell.", "The remaining notes are on the crystal's structure and ground state.", "In a crystal of molecules, the gap in r²SCAN+rVV10 was typically 35 to 45% narrower than by G₀W₀ in our tests."], "values": {"refractive_index_at_long_wavelengths": 1.77, "electronic_permittivity": 3.13, "refractive_index_at_589_nm": 1.82, "refractive_index_at_589_nm_by_polarisation": {"at 38° from a": 1.53, "at 50° from b": 1.88, "at 42° from c": 2.0}, "birefringence_at_long_wavelengths": 0.411, "birefringence_at_589_nm": 0.477, "abbe_number": 20, "onset_of_direct_absorption_at_1_per_μm_eV": 3.94, "onset_above_band_gap_eV": 0.03, "onset_of_direct_absorption_at_10_per_μm_eV": 3.94, "direct_absorption_at_589_nm_per_μm": 0, "efficiency_of_an_ideal_solar_cell_0.5_μm_thick_by_direct_absorption_percent": 0.0}, "structure": {"cell": {"a": 8.066, "b": 8.427, "c": 11.184, "alpha": 102.68, "beta": 96.73, "gamma": 108.98}, "sites": [["C", "2i", 0.008, 0.2085, 0.2312], ["C", "2i", 0.0661, 0.5495, 0.7028], ["C", "2i", 0.0714, 0.7446, 0.8846], ["C", "2i", 0.2487, 0.0194, 0.8807], ["C", "2i", 0.3369, 0.7964, 0.4599], ["C", "2i", 0.4667, 0.7017, 0.6245], ["H", "2i", 0.0178, 0.2878, 0.0512], ["H", "2i", 0.0475, 0.3566, 0.4273], ["H", "2i", 0.0863, 0.0457, 0.7371], ["H", "2i", 0.1397, 0.2002, 0.2318], ["H", "2i", 0.1676, 0.5274, 0.8768], ["H", "2i", 0.2468, 0.9945, 0.5098], ["H", "2i", 0.2578, 0.6102, 0.0997], ["H", "2i", 0.2853, 0.9291, 0.0362], ["H", "2i", 0.3339, 0.4643, 0.0989], ["H", "2i", 0.3411, 0.9293, 0.6336], ["H", "2i", 0.3786, 0.261, 0.8672], ["H", "2i", 0.4315, 0.595, 0.4344], ["H", "2i", 0.4549, 0.2111, 1.0037], ["O", "2i", 0.1753, 0.9616, 0.3346], ["O", "2i", 0.1758, 0.2123, 0.5529], ["O", "2i", 0.1915, 0.799, 0.1606], ["O", "2i", 0.1982, 0.3156, 0.7529], ["O", "2i", 0.2789, 0.5161, 0.0431], ["N", "2i", 0.0124, 0.3473, 0.3345], ["N", "2i", 0.0842, 0.4267, 0.611], ["N", "2i", 0.1123, 0.5921, 0.8272], ["N", "2i", 0.1233, 0.9604, 0.775], ["N", "2i", 0.1563, 0.3161, 0.6422], ["N", "2i", 0.222, 0.8436, 0.2777], ["N", "2i", 0.2278, 0.8996, 0.9447], ["N", "2i", 0.3032, 0.7569, 0.3325], ["N", "2i", 0.3053, 0.9174, 0.5407], ["N", "2i", 0.3779, 0.1731, 0.9159], ["N", "2i", 0.4132, 0.6926, 0.5012], ["N", "2i", 0.4311, 0.3614, 0.2169], ["N", "2i", 0.4604, 0.8195, 0.7239], ["N", "2i", 0.4676, 0.4127, 0.3422], ["N", "2i", 0.4731, 0.2243, 0.1781]], "relaxed_in": "r²SCAN+rVV10", "starting_structure": "a measured one from the Crystallography Open Database"}, "ground_state": {"method": "r²SCAN+rVV10", "program": "dft", "energy_above_hull_meV_per_atom": 306, "magnetic_order": "none"}, "notes_on_the_results": {"notes": ["Every transition is moved up by 0.88 eV, which makes the least direct gap 3.94 eV, as in HSE06. The band gap in HSE06 is 3.91 eV, and without phonons nothing is absorbed between the two.", "The transition across r²SCAN+rVV10's least direct gap, at the zone-boundary point k = (0.5, −0.5, 0.5), is weak: its Kane energy 2|p|²/m is 0.46 eV, as a mean over polarisations. The first transition at that point whose mean Kane energy is 1 eV or more lies 1.29 eV higher. But absorption is strong just above that gap, so the transition across the least direct gap doesn't describe the edge.", "Some polarisation reaches 1 per μm at 3.94 eV, and at 4.89 eV all of them do, a spread of 0.94 eV. The first polarisation lies at 43° from b and the last at 42° from a, 85° apart. In between, the strongest absorption falls back to 0.04 per μm, at 4.51 eV.", "Up to 11 eV, the mean ε₂, smoothed by 0.1 eV, has 6 peaks, of which the lowest in energy and the most prominent are 1.8 at 4.3 eV, 2.9 at 5.2 eV, 2.3 at 6.0 eV and 2.6 at 7.6 eV."]}, "run_times": {"this_property": ["HSE06 single point with band energies (78 atoms, 8 k-points, bands at 6 k-points): 38 s on 32 vCPUs (Intel Xeon).", "r²SCAN+rVV10 single point with independent-particle optics (78 atoms, 36 k-points, 317 bands, k·p interpolation between the k-points): 92 s on 16 vCPUs (Intel Xeon).", "r²SCAN+rVV10 single point with independent-particle optics (78 atoms, 36 k-points, 1 k-point for the optics, 106 empty bands): 93 s on 16 vCPUs (Intel Xeon).", "Together these used 70 vCPU-minutes."]}}